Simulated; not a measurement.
{"fragment": "CH3N(C)CH2CNC", "formula": "C5H5N2", "face": "Co(0001)", "about": "Part of a network of reactions for the thermal atomic layer deposition of Co on itself. The slab was cut from the crystal at rev-vdW-DF2's lattice (a = 2.478, c = 4.003 Å), and is 6.0 Å thick, with its lowest 50% of atoms held. It's a magnet in rev-vdW-DF2, with up to 1.7 μB on an atom, and the learned potentials that proposed its structures take no spin. In rev-vdW-DF2's tests of this slab with Cl, CO and an adatom, a finer k-mesh than the energies' moved an energy of adsorption by up to 0.02 eV (1.2%), a wider cell (where the site was the same) by 0.01 eV (0.7%), and more held layers by 0.02 eV (0.9%), where the percentages are of those energies' mean size. r²SCAN+rVV10 makes the clean slab a stronger magnet than rev-vdW-DF2 does (1.80 μB an atom against 1.67), and can stand apart on it: counted from CH₄ and H₂, it puts a C atom 0.67 eV higher, against at most 0.13 on the pure metals without spin.", "method": "Plane-wave PAW DFT. rev-vdW-DF2 made the structures and vibrations, from starts that learned potentials proposed, and r²SCAN+rVV10, optB88-vdW and RPBE are single points on those structures. optB88-vdW is close kin to rev-vdW-DF2, so their agreement shows little, and RPBE has no dispersion, so it binds large fragments too weakly. A star marks what is adsorbed. Each fragment is alone in its cell on a clean face, where a film that grows is crowded and rough. Energies are electronic, with no zero-point energy unless they say so. The slab is Co64, with its lowest 32 atoms held, in a cell of 0.85 nm² by 22.5 Å, with a dipole correction. Its k-mesh is 2×2 shifted for structures and 3×3 shifted for energies, which are extrapolated from a Gaussian smearing of 0.2 eV. Each energy had a search for lower electronic states. rev-vdW-DF2's also tested for a magnet, and the other methods have spin only where it found one. Free molecules and solids were relaxed in rev-vdW-DF2 too, in cells and meshes of their own, and each method has one cutoff for them and the slab. Atoms count as bonded within 1.22 times the sum of their covalent radii plus 0.1 Å, and hollows of different stacking aren't told apart. Wavenumbers are with the slab held still, so by the reduced mass the stretch of a bond to one of its atoms is too low, by up to about half where that atom is much the lighter.", "search": "The learned potential PET-MAD relaxed 112 starts, which were made by docking it at random sites. It then tried 96 changes to the lowest. Another learned potential relaxed 144 more starts. DFT relaxed 5 of the proposed structures.", "known_errors": ["Against 9 binding energies of H, O and small molecules on Ru, Rh and Ir, derived from measurements, the mean absolute error was 0.33 eV (29% of the mean size) in rev-vdW-DF2, 0.49 (43%) in r²SCAN+rVV10, 0.33 (29%) in optB88-vdW and 0.29 (25%) in RPBE. In rev-vdW-DF2, all of them were too strong. RPBE's error is mostly that of NH₃ and two alkanes, which it binds too weakly or not at all. In rev-vdW-DF2, 7 differences between them of over 0.2 eV (0.61 on average) were 25% off, and 100% had the right sign. So rev-vdW-DF2 missed our pass mark (0.2 eV and 25%, with differences under 50% off and 85% right in sign). Trends between faces are barely tested. No measured case had a halogen, a precursor or a large ligand, or was on Mo or a compound.", "A random 75 early fragments were searched again, about three times as hard and from another seed. In rev-vdW-DF2 that found a state over 0.1 eV lower (3% of a mean formation energy) in 6 of them, by at most 0.8 eV. The larger ones among them had had about 50 to 65 starts on PET-MAD, where later ones have 112."], "first_starts_that_became_something_else_on_PET-MAD": {"cyclo[C(NC)CH2N(CH3)C]*": 5, "cyclo[CCH2N(CH3)CCN]*": 2}, "formation_energy_eV": {"reaction": "5 CH4(g) + 2 NH3(g) → CH3N(C)CH2CNC* + 10.5 H2(g)", "rev-vdW-DF2": 6.67, "r²SCAN+rVV10": 8.19, "optB88-vdW": 6.72, "RPBE": 9.26, "range": "2.59 eV, 34% of their mean size (1.52 eV without RPBE)", "signs": "agree"}, "in_rev-vdW-DF2": {"bonded": "C to 3 Co (×2); C to 2 Co", "bonds_to_the_slab_Å": {"C1–Co(s)": [1.8, 1.91, 1.97], "C3–Co(s)": [1.88, 2.34], "C8–Co(s)": [1.85, 1.85, 1.94]}, "own_bonds_Å": {"C1–N2": 1.33, "N2–C3": 1.35, "C3–C4": 1.52, "C4–N7": 1.46, "N7–C8": 1.35, "N7–C9": 1.45}, "bader_charge_e": -1.05, "bader_charges_e": {"C1": 0.01, "N2": -1.12, "C3": 0.27, "C4": 0.33, "N7": -1.11, "C8": 0.03, "C9": 0.35}, "work_function_eV": {"clean": 5.21, "with_it": 4.15}, "d_band_centre_of_the_bonded_atoms_when_clean_eV": -1.39, "moment_of_the_cell_μB": {"clean": 106.89, "with_it": 102.43}, "largest_move_of_a_slab_atom_Å": 0.2, "wavenumbers_cm-1": "65 85 119 155 196 213 261 313 337 349 388 405 439 503 587 668 882 914 1001 1076 1086 1146 1174 1207 1214 1279 1366 1393 1422 1423 1478 2867 2918 2934 2977 3032", "poses_and_their_eV_above_it_on_the_structures_mesh": [["C to 3 Co (×2); C to 2 Co", 0.0], ["C to 3 Co (×2); N to 1 Co; C to 2 Co", 0.01], ["C to 3 Co (×2); N to 1 Co; C to 2 Co", 0.07], ["C to 3 Co (×2); N to 1 Co; C to 2 Co", 0.11], ["C to 3 Co (×2); C to 2 Co", 0.18]], "structure_Å": "C1 0.00 0.00 1.19; N2 -0.90 0.05 2.18; C3 -2.08 0.62 1.83; C4 -3.06 0.81 2.97; H5 -2.53 1.09 3.90; H6 -3.63 -0.12 3.17; N7 -3.97 1.88 2.56; C8 -3.86 2.21 1.26; C9 -5.01 2.35 3.45; H10 -4.56 2.69 4.40; H11 -5.53 3.19 2.97; H12 -5.73 1.55 3.67; Co(s) -1.42 -0.75 0.06; Co(s) 1.18 -0.76 0.06; Co(s) -0.08 1.48 -0.01; Co(s) -2.57 1.42 0.20; Co(s) -5.10 1.41 0.00; Co(s) -3.85 3.62 0.05"}, "doubts": ["Some of these results are doubtful; see the notes after them."], "notes_on_the_results": {"doubts": ["It changes the cell's moment by -4.5 μB in rev-vdW-DF2, but by -2.3 in r²SCAN+rVV10, so their magnetic states may differ."]}, "run_times": ["a search for a fragment's poses with the learned potential PET-MAD (76 atoms): 828 s on 16 vCPUs (Intel Xeon).", "relaxations with a learned potential, and not DFT (76 atoms): 25 s on one shared H100.", "rev-vdW-DF2 relaxation of a slab, 6 runs (64 to 76 atoms): 82 to 611 s each on 16 vCPUs (AMD EPYC, Intel Xeon).", "rev-vdW-DF2 single point on a slab, with a search for lower electronic states, 4 runs (64 to 76 atoms): 138 to 370 s each on 16 vCPUs (AMD EPYC, Intel Xeon).", "r²SCAN+rVV10 single point on a slab, with a search for lower electronic states, 2 runs (64 to 76 atoms): 241 to 422 s each on 16 vCPUs (AMD EPYC, Intel Xeon).", "optB88-vdW single point on a slab, with a search for lower electronic states, 2 runs (64 to 76 atoms): 208 to 277 s each on 16 vCPUs (AMD EPYC, Intel Xeon).", "RPBE single point on a slab, with a search for lower electronic states, 2 runs (64 to 76 atoms): 124 to 215 s each on 16 vCPUs (AMD EPYC, Intel Xeon).", "rev-vdW-DF2 force constants of an adsorbate by finite differences in the DFT code, 2 runs (76 atoms): 847 to 1,094 s each on 16 vCPUs (AMD EPYC, Intel Xeon)."]}